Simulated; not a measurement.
{"formula": "Ru2FeGa", "space_group": "P4/mmm", "property": "Bader charges", "method": {"name": "r²SCAN, with Bader's analysis of the density", "program": "our DFT code", "known_error": "In our tests on over 100 crystals, our DFT code's and VASP's mean charges of an element differed by 0.01 e in the median, and by about 0.3 e at most, in perchlorates, where our DFT code's match a calculation with all the electrons."}, "notes": ["A Bader charge is not an oxidation state: in a salt it's usually smaller, and in an alloy it also counts how the atoms share the space.", "Our own script averages the atoms' charges, and gives any maximum of the density on a bond between two like atoms of a non-metal or metalloid to those atoms.", "Electrons between the atoms, as in an electride, count as an atom's unless the density has a maximum there.", "The remaining notes are on the crystal's structure and ground state.", "r²SCAN puts the magnetic metals Cr, Fe and Co too low in energy beside many of their compounds, so one that has been made can seem unstable, most of all where that element is among its competing phases.", "r²SCAN can give a metal moments that are too large, or that the real one lacks, and can choose the wrong order."], "values": {"mean_charges_e": {"Ru": -0.53, "Fe": 0.55, "Ga": 0.5}, "mean_basin_volumes_Å3": {"Ru": 15.9, "Fe": 10.1, "Ga": 10.7}}, "structure": {"cell": {"a": 4.2, "c": 2.984}, "sites": [["Ru", "2e", 0, 0.5, 0.5], ["Fe", "1a", 0, 0, 0], ["Ga", "1c", 0.5, 0.5, 0]], "relaxed_in": "r²SCAN", "starting_structure": "a calculated one from the Alexandria database"}, "ground_state": {"method": "r²SCAN", "program": "our DFT code", "energy_above_hull_meV_per_atom": 32, "magnetic_order": "antiferromagnetic"}, "notes_on_the_results": {"notes": ["The remaining notes are on the crystal's structure and ground state.", "The crystal lies 32 meV per atom above another structure of this formula, one from the Materials Project in space group Fm-3m."]}, "run_times": {"this_property": ["Our DFT code, r²SCAN single point with Bader charges (16 atoms, 1,024 k-points, spin-polarised): 71 s on 16 vCPUs (Intel Xeon)."]}}